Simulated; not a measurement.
{"formula": "La2AuGaTe5", "space_group": "Cmc2_1", "property": "orbital make-up of the electronic states", "method": {"name": "r²SCAN+rVV10, with Löwdin's projections of the states", "program": "our DFT code", "known_error": "In our tests on 61 crystals, our DFT code and VASP agreed within 0.05 eV on a centre and 1 point on a share nine times in ten, but another choice of orbitals often changes a share by 10 to 60% of itself, and typically moves a centre by 0.1 eV, or by 0.3 for an early metal's d and 0.7 for a metal's p."}, "notes": ["Our DFT code projects the states on free atoms' orbitals, made orthogonal by Löwdin's method, and our own script averages over energy, so counts and shares are approximate.", "A shell's centre is the mean energy of the middle 80% of its filled states, over all its element's atoms, and its marks are the means around their 10% and 90% points. Its count includes its share of the bonds, so a formally empty shell has one too.", "Energies are from the valence-band top, and states are counted down to −12 eV, or −17 for La 5d, Ga 4s, Ga 4p, Te 5s and Te 5p. A shell may have gaps between its marks, so its centre is a mean and needn't be a level. Weight in a distant band can pull a mark far out, and the centre too.", "The shares of the highest filled and the lowest empty state are means over any states that are degenerate with them. Those within 0.3 eV can differ, since a flatter band nearby can outweigh that state.", "The rest of the states lies in shells that aren't named, such as most elements' outer s, or in no orbital, as between the atoms. Most metals' empty p shells aren't projected on, so their neighbours' counts and shares take in part of that weight.", "The d shell of La is wide enough to take in part of the neighbours' states, so its weight in the filled states can be too high.", "The f shell of La is empty in the free atom, so its count is mixed in from other states, and its weight in the filled states depends much on the projection.", "r²SCAN puts the empty f levels of La too low, so their share of the lowest empty states can be too high.", "These states are calculated without spin–orbit coupling, which would split Au 5d and Te 5p, and could mix or swap the make-up of the band edges.", "The remaining notes are on the crystal's structure and ground state.", "The ground state's band edges weren't searched for again with spin–orbit coupling, so its gap with that may be too wide. The ground state's two gaps alone don't show whether spin–orbit coupling has inverted the bands.", "Without spin–orbit coupling, a narrow gap in r²SCAN+rVV10 of a compound of Sb, Te, Hg or Tl can be too wide as well as too narrow.", "With spin–orbit coupling a gap in r²SCAN+rVV10 is usually too narrow, unless the bands are inverted, so it needn't be nearer the real one than the gap without."], "structure": {"cell": {"a": 4.426, "b": 19.579, "c": 12.845}, "sites": [["La", "4a", 0, 0.114, 0], ["La", "4a", 0, 0.1289, 0.3815], ["Au", "4a", 0, 0.2633, 0.5604], ["Ga", "4a", 0, 0.4201, 0.2217], ["Te", "4a", 0, 0.0428, 0.616], ["Te", "4a", 0, 0.3102, 0.0372], ["Te", "4a", 0, 0.3103, 0.3393], ["Te", "4a", 0, 0.3696, 0.689], ["Te", "4a", 0, 0.4986, 0.3962]], "relaxed_in": "r²SCAN+rVV10", "starting_structure": "a calculated one from the Alexandria database"}, "values": {"filled_shells": {"La 5d": {"electrons_per_atom": 1.9, "centre_eV": null, "lower_mark_eV": null, "upper_mark_eV": -1.0}, "La 4f": {"electrons_per_atom": 0.2, "centre_eV": -1.54, "lower_mark_eV": -4.6, "upper_mark_eV": -0.4}, "Au 5d": {"electrons_per_atom": 9.7, "centre_eV": -4.45, "lower_mark_eV": -5.5, "upper_mark_eV": -2.2}, "Ga 4s": {"electrons_per_atom": 1.2, "centre_eV": -6.84, "lower_mark_eV": -11.8, "upper_mark_eV": -3.0}, "Ga 4p": {"electrons_per_atom": 1.9, "centre_eV": null, "lower_mark_eV": null, "upper_mark_eV": -1.5}, "Te 5s": {"electrons_per_atom": 1.7, "centre_eV": -11.1, "lower_mark_eV": -11.8, "upper_mark_eV": -8.0}, "Te 5p": {"electrons_per_atom": 4.4, "centre_eV": -2.49, "lower_mark_eV": -5.2, "upper_mark_eV": -0.8}}, "shares_within_0.3_eV_of_the_valence_band_top_percent": {"Te 5p": 73, "La 5d": 7, "Au 5d": 6, "La 4f": 5, "Ga 4p": 3, "Te 5s": 1, "Ga 4s": 1, "the rest": 4}, "shares_within_0.3_eV_of_the_conduction_band_bottom_percent": {"Te 5p": 35, "Ga 4s": 25, "La 5d": 17, "Ga 4p": 8, "Te 5s": 7, "La 4f": 3, "Au 5d": 2, "the rest": 5}, "shares_of_the_highest_filled_state_percent": {"Te 5p": 77, "La 5d": 5, "Au 5d": 5, "La 4f": 4, "Ga 4p": 1, "Ga 4s": 1, "Te 5s": 1, "the rest": 6}, "shares_of_the_lowest_empty_state_percent": {"Te 5p": 37, "Ga 4s": 27, "La 5d": 13, "Te 5s": 9, "Ga 4p": 8, "Au 5d": 2, "La 4f": 1, "the rest": 4}}, "ground_state": {"method": "r²SCAN+rVV10", "program": "our DFT code", "energy_above_hull_meV_per_atom": 74, "magnetic_order": "none"}, "notes_on_the_results": {"notes": ["Part of La 5d lies far down, among the s bands, which pull its lower mark down to −9.1 eV, and can pull its centre too, which comes out at −2.88 eV, so neither is given as a value.", "Part of Ga 4p lies far down, among the s bands, which pull its lower mark down to −11.2 eV, and can pull its centre too, which comes out at −5.00 eV, so neither is given as a value."]}, "run_times": {"this_property": ["Our DFT code, r²SCAN+rVV10 single point with density of states (18 atoms, 147 k-points, 845-point k-mesh for the density of states): 3.8 min on 16 vCPUs (AMD EPYC)."]}}